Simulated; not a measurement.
{"formula": "C5H5N9O6", "space_group": "P-1", "property": "Bader charges", "method": {"name": "r²SCAN+rVV10, with Bader's analysis of the density", "program": "our DFT code", "known_error": "In our tests on over 100 crystals, our DFT code's and VASP's mean charges of an element differed by 0.01 e in the median, and by about 0.3 e at most, in perchlorates, where our DFT code's match a calculation with all the electrons."}, "notes": ["Sites are numbered by element in the order of the structure's list, and are given only where an element's atoms differ by 0.05 e or more.", "A Bader charge is not an oxidation state: in a salt it's usually smaller, and in an alloy it also counts how the atoms share the space.", "Our own script averages the atoms' charges, and gives any maximum of the density on a bond between two like atoms of a non-metal or metalloid to those atoms.", "The remaining notes are on the crystal's structure and ground state.", "In a crystal of molecules, the gap in r²SCAN+rVV10 was typically 35 to 45% narrower than by G₀W₀ in our tests."], "values": {"mean_charges_e": {"C": 0.76, "H": 0.44, "O": -0.48, "N": -0.35}, "charges_of_unlike_sites_e": {"C1": 0.87, "C2": 0.51, "C3": 0.92, "C4": 0.62, "C5": 0.9, "H1": 0.49, "H2": 0.51, "H3": 0.49, "H4": 0.52, "H5": 0.17, "N1": -0.59, "N2": -0.4, "N3": 0.33, "N4": -1.17, "N5": -0.64, "N6": -0.65, "N7": 0.34, "N8": -0.65, "N9": 0.32}, "mean_basin_volumes_Å3": {"C": 8.0, "H": 3.3, "O": 15.6, "N": 11.0}}, "structure": {"cell": {"a": 5.214, "b": 8.981, "c": 12.194, "alpha": 109.22, "beta": 99.37, "gamma": 102.85}, "sites": [["C", "2i", 0.0464, 0.4201, 0.1898], ["C", "2i", 0.0592, 0.704, 0.7709], ["C", "2i", 0.1151, 0.2133, 0.4796], ["C", "2i", 0.3166, 0.1725, 0.4231], ["C", "2i", 0.3207, 0.7757, 0.8472], ["H", "2i", 0.0253, 0.8337, 0.0939], ["H", "2i", 0.1069, 0.3598, 0.911], ["H", "2i", 0.1664, 0.1985, 0.8134], ["H", "2i", 0.3133, 0.2608, 0.9601], ["H", "2i", 0.4819, 0.1277, 0.4496], ["O", "2i", 0.1123, 0.7566, 0.3728], ["O", "2i", 0.2084, 0.1255, 0.631], ["O", "2i", 0.2624, 0.0336, 0.066], ["O", "2i", 0.3746, 0.6141, 0.1678], ["O", "2i", 0.4435, 0.0085, 0.8085], ["O", "2i", 0.4773, 0.5243, 0.3096], ["N", "2i", 0.0475, 0.7331, 0.5838], ["N", "2i", 0.0575, 0.257, 0.3237], ["N", "2i", 0.0666, 0.1944, 0.5865], ["N", "2i", 0.1378, 0.2458, 0.8977], ["N", "2i", 0.1403, 0.5764, 0.8988], ["N", "2i", 0.2758, 0.2016, 0.3233], ["N", "2i", 0.3175, 0.5282, 0.2255], ["N", "2i", 0.3664, 0.6963, 0.9213], ["N", "2i", 0.4873, 0.0743, 0.1366]], "relaxed_in": "r²SCAN+rVV10", "starting_structure": "a measured one from the Crystallography Open Database"}, "ground_state": {"method": "r²SCAN+rVV10", "program": "our DFT code", "energy_above_hull_meV_per_atom": 607, "magnetic_order": "none"}, "notes_on_the_results": {"notes": ["The basins leave out 2% of the cell, where the density is under 0.001 electrons per bohr³."]}, "run_times": {"this_property": ["Our DFT code, r²SCAN+rVV10 single point with Bader charges (50 atoms, 84 k-points): 39 s on 16 vCPUs (AMD EPYC)."]}}